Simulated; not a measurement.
{"formula": "Pa6UN12", "space_group": "R-3", "property": "orbital make-up of the electronic states", "method": {"name": "r²SCAN, with Löwdin's projections of the states", "program": "our DFT code", "known_error": "In our tests on 61 crystals, our DFT code and VASP agreed within 0.05 eV on a centre and 1 point on a share nine times in ten, but another choice of orbitals often changes a share by 10 to 60% of itself, and typically moves a centre by 0.1 eV, or by 0.3 for an early metal's d and 0.7 for a metal's p."}, "notes": ["Our DFT code projects the states on free atoms' orbitals, made orthogonal by Löwdin's method, and our own script averages over energy, so counts and shares are approximate.", "A shell's centre is the mean energy of the middle 80% of its filled states, over all its element's atoms, and its marks are the means around their 10% and 90% points. Its count includes its share of the bonds, so a formally empty shell has one too.", "What a shell has below the lowest energy that is counted, as in the 2s bands of N, O and F, is left out, so its count can be short.", "Energies are from the valence-band top, and states are counted down to −12 eV. A shell may have gaps between its marks, so its centre is a mean and needn't be a level. Weight in a distant band can pull a mark far out, and the centre too.", "In reality the 5f states of Pa and U are much changed by spin–orbit coupling and by correlation, which are left out, so their figures are only a rough guide.", "The shares of the highest filled and the lowest empty state are means over any states that are degenerate with them. Those within 0.3 eV can differ, since a flatter band nearby can outweigh that state.", "The rest of the states lies in shells that aren't named, such as most elements' outer s, or in no orbital, as between the atoms. Most metals' empty p shells aren't projected on, so their neighbours' counts and shares take in part of that weight.", "The d shells of Pa and U are wide enough to take in part of the neighbours' states, so their weight in the filled states can be too high.", "The remaining notes are on the crystal's structure and ground state.", "Few compounds of Pa have been made, so a missing competing phase is likelier than usual.", "In our tests against measurement, r²SCAN bound U₂N₃ too strongly, by 0.12 to 0.15 eV per atom, though it had UN's formation energy right.", "The gap in r²SCAN is typically 20 to 30% too narrow, by our tests.", "With spin–orbit coupling a gap in r²SCAN is usually too narrow, so it needn't be nearer the real one than the gap without."], "structure": {"cell": {"a": 10.073, "c": 9.422}, "sites": [["Pa", "18f", 0.0473, 0.2557, 0.6554], ["U", "3a", 0, 0, 0], ["N", "18f", 0.033, 0.2248, 0.4002], ["N", "18f", 0.0396, 0.2087, 0.8952]], "relaxed_in": "r²SCAN", "starting_structure": "a calculated one from the Alexandria database"}, "values": {"filled_shells": {"Pa 6d": {"electrons_per_atom": 1.9, "centre_eV": -2.85, "lower_mark_eV": -7.7, "upper_mark_eV": -1.1}, "Pa 5f": {"electrons_per_atom": 1.5, "centre_eV": -1.24, "lower_mark_eV": -3.8, "upper_mark_eV": -0.3}, "U 6d": {"electrons_per_atom": 1.9, "centre_eV": -2.91, "lower_mark_eV": -6.0, "upper_mark_eV": -1.3}, "U 5f": {"electrons_per_atom": 2.7, "centre_eV": -1.26, "lower_mark_eV": -3.5, "upper_mark_eV": -0.2}, "N 2p": {"electrons_per_atom": 3.7, "centre_eV": -1.89, "lower_mark_eV": -3.5, "upper_mark_eV": -0.4}}, "shares_within_0.3_eV_of_the_valence_band_top_percent": {"N 2p": 63, "Pa 5f": 20, "U 5f": 8, "Pa 6d": 3, "the rest": 6}, "shares_within_0.3_eV_of_the_conduction_band_bottom_percent": {"U 5f": 69, "Pa 5f": 19, "Pa 6d": 7, "N 2p": 2, "the rest": 3}, "shares_of_the_highest_filled_state_percent": {"N 2p": 70, "Pa 5f": 18, "U 5f": 3, "Pa 6d": 3, "U 6d": 1, "the rest": 5}, "shares_of_the_lowest_empty_state_percent": {"U 5f": 71, "Pa 5f": 17, "Pa 6d": 7, "the rest": 4}}, "ground_state": {"method": "r²SCAN", "program": "our DFT code", "energy_above_hull_meV_per_atom": 0, "magnetic_order": "none"}, "run_times": {"this_property": ["Our DFT code, r²SCAN single point with density of states (19 atoms, 4×4×4 k-mesh, 9×9×9 k-mesh for the density of states): 40 s on 16 vCPUs (Intel Xeon)."]}}